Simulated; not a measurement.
{"formula": "Ba6PtO5", "space_group": "C2/m", "property": "phonon spectrum", "method": {"name": "harmonic phonons by finite displacements in r²SCAN", "program": "Our DFT code for the forces and phonopy 4.13 for the interpolation, with our own scripts for the force constants and sums", "known_error": "In our tests of r²SCAN, 11 of 136 crystals with a measured structure had an imaginary mode, and in 7 crystals whose lowest mode was at 20i to 73i cm⁻¹, VASP's lay within 9 cm⁻¹ of it."}, "notes": ["The force constants are from frozen waves at 6 distinct wavevectors, on a superlattice that is at least 13 Å across.", "The LO–TO splitting is from Born charges and ε∞ found by perturbation theory in our DFT code with r²SCAN.", "The optical frequencies at Γ are without the shift of the longitudinal modes.", "The zone's boundary is listed only where a wave doubles the cell.", "The dispersion's lines are in the reciprocal axes of the conventional cell, and run from Γ up to the wave that doubles the primitive cell. A point with * is interpolated, which is least sure for the lowest branches, and can make a real mode imaginary. At ζ = 0 the longitudinal modes have their shift for that direction. A mode with * that lies below the lowest calculated one may be the interpolation's own error.", "A negative frequency is an imaginary one.", "Wavevectors q are in the reciprocal axes of the conventional cell. After ≡ comes the shortest equivalent one.", "The values leave out spin–orbit coupling.", "The remaining notes are on the crystal's structure and ground state.", "In our tests on compounds of Rh, Ir, Pd, Pt or Au with oxygen or a halogen, the gap in r²SCAN was typically 30 to 50% narrower than HSE06's, which may itself be too wide."], "caution": "Some of these results are doubtful; see the notes after them.", "values": {"has_imaginary_modes": true, "most_imaginary_frequency_cm-1": -22, "most_imaginary_at": "Γ", "highest_frequency_cm-1": 397, "optical_frequencies_at_gamma_cm-1": [-22, 26, 37, 46, 48, 59, 76, 81, 82, 89, 91, 96, 96, 104, 107, 117, 124, 127, 139, 140, 152, 156, 162, 181, 194, 197, 200, 212, 233, 267, 290, 295, 334], "highest_longitudinal_frequency_at_gamma_cm-1": 397, "frequencies_at_zone_boundary_cm-1": {"q = (1, 0, 0) ≡ (0, 1, 0)": [-14, 16, 39, 43, 44, 45, 48, 65, 66, 77, 80, 81, 82, 97, 98, 103, 103, 104, 104, 112, 113, 140, 145, 153, 159, 171, 179, 193, 201, 201, 213, 272, 273, 292, 331, 372], "q = (1/2, 1/2, 1/2)": [15, 26, 37, 49, 52, 52, 58, 59, 65, 67, 68, 76, 87, 89, 100, 102, 107, 108, 111, 117, 126, 128, 131, 148, 157, 171, 179, 184, 200, 203, 219, 251, 294, 306, 334, 340], "q = (1, 0, 1/2) ≡ (0, 1, 1/2)": [17, 35, 45, 52, 53, 56, 57, 62, 64, 66, 72, 83, 92, 96, 97, 97, 104, 114, 117, 117, 121, 129, 133, 152, 167, 170, 179, 190, 197, 220, 250, 256, 282, 290, 320, 343], "q = (1/2, 1/2, 0)": [17, 29, 37, 47, 48, 53, 58, 64, 66, 74, 78, 80, 89, 91, 104, 105, 107, 110, 115, 117, 124, 128, 143, 151, 160, 182, 184, 190, 200, 218, 243, 253, 274, 295, 318, 371], "q = (0, 0, 1/2)": [24, 30, 36, 40, 44, 52, 62, 63, 65, 75, 83, 84, 85, 86, 104, 109, 109, 113, 114, 117, 129, 133, 135, 162, 164, 178, 181, 189, 204, 213, 236, 258, 291, 294, 306, 392]}, "dispersion_cm-1": {"(ζ, 0, 0)": {"ζ = 0": [-18, 0, 0, 0, 37, 46, 49, 50, 70, 76, 81, 82, 89, 94, 96, 100, 104, 107, 117, 124, 135, 140, 152, 156, 162, 171, 194, 197, 200, 212, 232, 233, 290, 295, 333, 379], "ζ = 1/4*": [-20, 21, 29, 38, 46, 51, 55, 61, 64, 67, 78, 82, 84, 95, 99, 99, 106, 110, 115, 123, 130, 132, 152, 154, 167, 169, 187, 193, 201, 212, 241, 247, 278, 297, 330, 375], "ζ = 1/2*": [15, 27, 44, 46, 50, 52, 55, 57, 71, 74, 76, 79, 83, 98, 100, 106, 106, 112, 116, 121, 124, 125, 141, 152, 165, 166, 183, 192, 200, 211, 245, 269, 271, 299, 315, 370], "ζ = 1": [-14, 16, 39, 43, 44, 45, 48, 65, 66, 77, 80, 81, 82, 97, 98, 103, 103, 104, 104, 112, 113, 140, 145, 153, 159, 171, 179, 193, 201, 201, 213, 272, 273, 292, 331, 372]}, "(0, ζ, 0)": {"ζ = 0": [-22, 0, 0, 0, 26, 46, 49, 59, 61, 81, 81, 82, 89, 91, 96, 104, 107, 117, 124, 126, 127, 139, 152, 156, 162, 181, 189, 194, 198, 200, 212, 267, 290, 295, 334, 365], "ζ = 5/12*": [-24, 17, 24, 33, 41, 46, 53, 61, 63, 75, 79, 84, 86, 91, 94, 101, 105, 108, 120, 126, 130, 142, 151, 153, 160, 169, 186, 193, 202, 203, 211, 262, 281, 305, 328, 368], "ζ = 1/2*": [-24, 19, 28, 35, 45, 47, 52, 63, 64, 74, 79, 84, 85, 91, 94, 100, 105, 106, 117, 124, 130, 144, 150, 151, 161, 163, 187, 192, 202, 204, 211, 262, 279, 306, 327, 369], "ζ = 1": [-14, 16, 39, 43, 44, 45, 48, 65, 66, 77, 80, 81, 82, 97, 98, 103, 103, 104, 104, 112, 113, 140, 145, 153, 159, 171, 179, 193, 201, 201, 213, 272, 273, 292, 331, 372]}, "(0, 0, ζ)": {"ζ = 0": [0, 0, 0, 21, 37, 46, 46, 49, 61, 76, 81, 82, 89, 91, 96, 99, 104, 107, 117, 124, 127, 140, 152, 156, 162, 179, 194, 197, 200, 208, 233, 261, 290, 295, 301, 391], "ζ = 1/4*": [19, 23, 32, 40, 45, 46, 48, 53, 65, 67, 81, 84, 89, 90, 99, 102, 108, 109, 114, 123, 131, 137, 141, 160, 162, 178, 188, 190, 199, 208, 240, 269, 284, 293, 304, 391], "ζ = 1/2": [24, 30, 36, 40, 44, 52, 62, 63, 65, 75, 83, 84, 85, 86, 104, 109, 109, 113, 114, 117, 129, 133, 135, 162, 164, 178, 181, 189, 204, 213, 236, 258, 291, 294, 306, 392]}}, "density_of_states": {"bin_width_cm-1": 20, "percent_of_modes": [1, 6, 12, 11, 11, 12, 8, 6, 5, 7, 5, 1, 2, 2, 3, 3, 2, 1, 1, 0], "percent_imaginary": 0.8}, "mean_frequency_cm-1": null, "zero_point_energy_meV_per_atom": null, "vibrational_entropy_J_per_K_mol_atoms": null, "isochoric_heat_capacity_J_per_K_mol_atoms": null}, "structure": {"cell": {"a": 6.993, "b": 12.107, "c": 6.947, "beta": 109.67}, "sites": [["Ba", "4i", 0.2634, 0, 0.7237], ["Ba", "8j", 0.2296, 0.3194, 0.7489], ["Pt", "2a", 0, 0, 0], ["O", "2d", 0, 0.5, 0.5], ["O", "4g", 0, 0.3308, 0], ["O", "4h", 0, 0.1686, 0.5]], "relaxed_in": "r²SCAN", "starting_structure": "a calculated one from the Alexandria database"}, "ground_state": {"method": "r²SCAN", "program": "our DFT code", "energy_above_hull_meV_per_atom": 86, "magnetic_order": "none"}, "notes_on_the_results": {"notes": ["There are imaginary modes at 2 of the 6 wavevectors that were calculated. The lowest calculated mode is 22i cm⁻¹ at Γ. It has 66% of its kinetic energy on Ba and 26% on Pt. So the crystal would probably distort at 0 K, unless zero-point motion prevents it. Heat can make such a structure stable, which harmonic phonons can't show.", "The sums over the modes don't count as values, since they need every mode to be real. With every imaginary mode, which is 0.8% of all, taken as a real one of the same size, the sums over the zone give a mean frequency of 136 cm⁻¹, a zero-point energy of 25.2 meV per atom, and at 298 K an entropy of 41.8 and a heat capacity of 23.8 J/(K·mol of atoms)."]}, "run_times": {"this_property": ["Our DFT code, r²SCAN single point, 27 runs (12 atoms, 4×4×4 k-mesh): 24 to 42 s each on 4 vCPUs (Intel Xeon), summing to 16 min.", "Our DFT code, r²SCAN single point, 72 runs (24 atoms, 32 k-points): 9 to 32 s each on 16 vCPUs, summing to 19 min.", "Our DFT code, r²SCAN DFPT permittivity and Born charges with their ground state (12 atoms, 4×4×4 k-mesh, further k-points of its own for the field's response): 39 s on 16 vCPUs (Intel Xeon).", "phonopy, phonon spectrum and thermal properties from given force constants (12 atoms): 8 s on 4 vCPUs (Intel Xeon).", "phonopy, phonon density of states from given force constants (12 atoms): 4 s on 4 vCPUs (Intel Xeon).", "phonopy, phonon dispersion from given force constants (12 atoms): 1 s on 4 vCPUs (Intel Xeon).", "Together these used 6.2 vCPU-hours."]}}